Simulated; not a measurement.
{"formula": "Y2RuPt", "space_group": "P4/mmm", "property": "orbital make-up of the electronic states", "method": {"name": "r²SCAN, with Löwdin's projections of the states", "program": "our DFT code", "known_error": "In our tests on 61 crystals, our DFT code and VASP agreed within 0.05 eV on a centre and 1 point on a share nine times in ten, but another choice of orbitals often changes a share by 10 to 60% of itself, and typically moves a centre by 0.1 eV, or by 0.3 for an early metal's d and 0.7 for a metal's p."}, "notes": ["Our DFT code projects the states on free atoms' orbitals, made orthogonal by Löwdin's method, and our own script averages over energy, so counts and shares are approximate.", "A shell's centre is the mean energy of the middle 80% of its filled states, over all its element's atoms, and its marks are the means around their 10% and 90% points. Its count includes its share of the bonds, so a formally empty shell has one too.", "Energies are from the Fermi level, and states are counted down to −12 eV, or −17 for Y 4d. A shell may have gaps between its marks, so its centre is a mean and needn't be a level. Weight in a distant band can pull a mark far out, and the centre too.", "Densities of states are of both spins, and are converged to about 5%, except beside narrow peaks and in dips. Those at the Fermi level are averaged over about 0.1 eV, so beside a steep edge they take in its tail.", "The rest of the states lies in shells that aren't named, such as most elements' outer s, or in no orbital, as between the atoms. Most metals' empty p shells aren't projected on, so their neighbours' counts and shares take in part of that weight.", "The d shell of Y is wide enough to take in part of the neighbours' states, so its weight in the filled states and at the Fermi level can be too high.", "These states are calculated without spin–orbit coupling, which would split Pt 5d."], "caution": "The crystal's structure or ground state is in some doubt; see the notes after the results.", "values": {"filled_shells": {"Y 4d": {"electrons_per_atom": 2.0, "centre_eV": -2.5, "lower_mark_eV": -4.5, "upper_mark_eV": -0.7}, "Ru 4d": {"electrons_per_atom": 7.5, "centre_eV": -1.64, "lower_mark_eV": -2.9, "upper_mark_eV": -0.9}, "Pt 5d": {"electrons_per_atom": 9.0, "centre_eV": -3.65, "lower_mark_eV": -4.3, "upper_mark_eV": -2.4}}, "states_at_the_fermi_level_per_eV_per_atom": 0.35, "mean_states_per_eV_per_atom_in_ranges_from_the_fermi_level": {"−1.5 to 0 eV": 0.91, "−0.3 to 0 eV": 0.34, "0 to 0.3 eV": 0.38, "0 to 1.5 eV": 0.58}, "shares_at_the_fermi_level_percent": {"Y 4d": 36, "Ru 4d": 29, "Pt 5d": 13, "the rest": 22}, "states_at_the_fermi_level_per_eV_per_atom_of_its_element": {"Y 4d": 0.25, "Ru 4d": 0.41, "Pt 5d": 0.18}}, "structure": {"cell": {"a": 4.817, "c": 3.494}, "sites": [["Y", "2e", 0, 0.5, 0.5], ["Ru", "1a", 0, 0, 0], ["Pt", "1c", 0.5, 0.5, 0]], "relaxed_in": "r²SCAN", "starting_structure": "a calculated one from the Alexandria database"}, "ground_state": {"method": "r²SCAN", "program": "our DFT code", "energy_above_hull_meV_per_atom": 32, "magnetic_order": "none"}, "notes_on_the_results": {"notes": ["Within 1.5 eV of the Fermi level the density of states, per eV and atom and averaged over about 0.1 eV, is highest (1.76) at −1.30 eV. It stays above half of that from −2.53 to −0.83 eV, which reaches beyond those 1.5 eV. Within 1.5 eV of the Fermi level it is lowest (0.34) at −0.15 eV.", "The remaining notes are on the crystal's structure and ground state.", "The crystal lies 32 meV per atom above another structure of this formula, one from Alexandria in space group P4/mmm too but with its atoms arranged differently."]}, "run_times": {"this_property": ["Our DFT code, r²SCAN single point with density of states (4 atoms, 640 k-points, 3,724-point k-mesh for the density of states): 52 s on 4 vCPUs (Intel Xeon)."]}}